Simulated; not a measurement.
{"formula": "CsLiNpBr6", "space_group": "P-31c", "property": "magnetic ground state among collinear orders", "method": {"name": "r²SCAN+rVV10", "program": "dft", "known_error": "On compounds of Ce, Yb and the actinides in our tests, it told rightly whether a magnet has a net moment or is an antiferromagnet in 29 of 41, and gave moments to 30 of 43 that have no magnetic order."}, "notes": ["The moments are spins alone, and a site's is that within a sphere whose radius is about 0.4 of its atom's shortest bond.", "The values with spin–orbit coupling rest on a further run, with no atom moved and the spins started along c. All the others leave it out. A small change in an actinide's spin doesn't show that the coupling matters little.", "A partly filled 5f shell has several states in r²SCAN, and a calculation can end in one that is up to 0.1 eV per atom above the lowest, with another gap and another ranking of the magnetic orders.", "The moments on neptunium are the spins alone, without the orbital moment, which opposes the spin and is usually as large or larger. The real moments on neptunium, and their order, may be quite different, or they may vanish.", "r²SCAN puts the filled 5f levels of neptunium too high and the empty ones too low, so the real gap may be much wider than r²SCAN's, as it was by 1.5 to 2 eV in our tests of three dioxides.", "With spin–orbit coupling a gap in r²SCAN+rVV10 is usually too narrow, so it needn't be nearer the real one than the gap without."], "caution": "Some of these results are doubtful; see the notes after them.", "values": {"magnetic_order": "antiferromagnetic", "kind_of_order_is_decided_in_this_method": false, "net_moment_μB_per_formula_unit": 0.0, "site_moments_μB": {"Np": [2.97, -2.97]}, "with_spin_orbit": {"sizes_of_spin_moments_μB": {"Np": 2.82}}, "without_it_on_the_same_k_points": {"sizes_of_spin_moments_μB": {"Np": 2.97}}, "list_of_orders_from_another_structure_or_filling": null}, "structure": {"cell": {"a": 7.022, "c": 16.347}, "sites": [["Cs", "2b", 0, 0, 0], ["Li", "2c", "1/3", "2/3", 0.25], ["Np", "2d", "2/3", "1/3", 0.25], ["Br", "12i", -0.0032, 0.3598, 0.6531]], "relaxed_in": "r²SCAN+rVV10", "starting_structure": "a calculated one from the Alexandria database"}, "ground_state": {"method": "r²SCAN+rVV10", "program": "dft", "energy_above_hull_meV_per_atom": 55}, "notes_on_the_results": {"notes": ["The magnetic order is undecided, since the lowest states are too close to rank with confidence. One of them has a net moment of 3.0 μB per formula unit, and the values are for another. Spins are parallel out to 7.02 Å, and opposed in half of the Np–Np pairs at 9.12 Å and in half at 11.51 Å. The spins form (001) layers 8.2 Å apart, two up and two down. With its spins parallel, the net moment is 3.00 μB per formula unit, which counts the spin outside the spheres too.", "This is the lowest state found from seven collinear starts. The comparison of the orders puts this state within 0.1 meV per Np of parallel spins.", "Parallel spins gain 172 meV per Np in a state that another run of the search reached, and that their final run lacks. The comparison of the orders is with that run, which has 33% of this state's k-points. Such a coarse mesh can put its energy several meV per magnetic atom off. So the difference isn't counted as a coupling of the spins, and parallel ones may lie lower still. Much of that gain may come from another filling of the f orbitals.", "The ground state's band edges weren't searched for again with spin–orbit coupling, so its gap with that may be too wide."]}}